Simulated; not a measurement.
{"material": "amorphous Si₅₄K₃₀P₁₆ oxide", "nominal_atomic_percent": {"K": 11.41, "O": 61.98, "P": 6.08, "Si": 20.53}, "how_its_cells_were_made": "The learned potential PET-MAD-S 1.6 cooled 6 melts of about 101 atoms (starting temperature 3800 to 4400 K) at 83 to 96 K/ps, with its pressure corrected to DFT's, to 45% of their starting temperature, and then to 300 K in a few ps. VASP, in r²SCAN+rVV10 without spin, then relaxed each glass's atoms and volume at 0 K. Springs kept the hot anions from pairing. So fast a quench leaves more disorder than a real glass has, and the composition may really crystallise or unmix.", "cell": "Number 3 of 6. One cell's values scatter about the glass's.", "atoms_in_the_cell": {"K": 11, "O": 63, "P": 7, "Si": 20}, "structure": {"method": "A learned potential's quench, last relaxed in r²SCAN+rVV10 by our DFT code.", "cubic_cell_side_angstrom": 11.779, "positions_angstrom": {"K": [[2.43, 4.8, 0.18], [6.11, 6.76, 6.12], [3.18, 6.13, 4.25], [0.62, 4.44, 7.07], [9.39, 3.68, 5.5], [11.13, 4.65, 2.59], [11.3, 11.77, 5.85], [9.24, 0.98, 2.24], [4.65, 2.2, 6.57], [6.91, 10.07, 0.88], [9.54, 0.43, 9.83]], "O": [[6.92, 6.84, 0.77], [7.28, 10.78, 8.47], [9.44, 8.88, 1.68], [0.94, 6.95, 10.35], [3.09, 5.8, 9.37], [5.89, 1.8, 0.81], [8.13, 2.33, 11.34], [8.11, 7.48, 10.29], [11.18, 8.61, 11.55], [8.9, 5.87, 8.31], [6.68, 0.33, 10.53], [0.18, 6.43, 0.89], [0.23, 9.5, 7.27], [3.51, 2.21, 1.31], [4.32, 8.45, 4.96], [2.23, 1.19, 5.4], [6.7, 5.25, 10.45], [11.17, 5.58, 5.06], [3.65, 5.92, 6.9], [7.41, 10.15, 5.78], [6.06, 4.11, 5.03], [9.48, 4.35, 10.38], [10.16, 3.48, 7.92], [3.7, 0.56, 3.36], [3.99, 10.93, 5.53], [0.05, 2.42, 5.03], [5.21, 10.12, 10.03], [10.41, 2.96, 0.78], [2.75, 9.31, 6.76], [0.04, 10.0, 1.96], [5.49, 7.53, 10.37], [10.79, 7.81, 3.66], [1.74, 8.41, 0.32], [0.98, 7.75, 5.39], [7.8, 8.24, 7.74], [9.48, 10.18, 7.33], [1.93, 11.76, 1.54], [4.22, 8.97, 0.33], [10.29, 7.86, 6.21], [3.13, 8.43, 9.71], [1.46, 7.31, 7.92], [5.22, 9.37, 7.16], [8.32, 4.59, 0.93], [5.28, 3.0, 2.91], [5.74, 2.82, 10.17], [9.44, 10.88, 4.4], [7.78, 3.04, 3.43], [3.33, 6.76, 1.71], [1.58, 2.09, 3.09], [5.21, 4.76, 8.39], [7.61, 3.68, 8.57], [2.68, 9.34, 2.42], [2.31, 3.67, 4.92], [9.93, 10.99, 0.23], [10.19, 8.15, 8.8], [7.14, 10.83, 3.35], [2.96, 3.69, 8.04], [4.91, 4.18, 0.68], [5.03, 0.54, 8.37], [6.54, 5.17, 2.82], [1.58, 10.9, 4.03], [8.76, 6.51, 2.66], [8.25, 8.66, 4.03]], "P": [[1.5, 2.45, 4.66], [8.09, 10.25, 4.33], [3.66, 5.0, 8.06], [4.2, 9.42, 6.09], [0.51, 7.54, 11.76], [4.94, 2.9, 1.38], [6.53, 3.81, 3.65]], "Si": [[10.5, 8.91, 7.41], [6.3, 4.12, 9.39], [2.69, 1.2, 2.28], [5.9, 11.37, 9.2], [11.25, 7.13, 5.08], [9.34, 7.98, 3.01], [2.21, 7.18, 9.33], [9.2, 3.55, 11.77], [7.83, 9.83, 7.31], [1.51, 10.43, 2.43], [10.59, 9.74, 0.88], [6.62, 1.83, 11.09], [9.14, 4.29, 8.78], [6.79, 6.77, 10.93], [1.41, 8.46, 6.78], [8.75, 7.39, 8.81], [7.64, 5.76, 1.75], [4.5, 8.8, 10.52], [2.91, 11.68, 4.63], [3.1, 8.23, 1.29]]}}, "density": {"method": "The volume that VASP's r²SCAN+rVV10 gave after the learned potential's quench.", "known_error": "It was 4% from the measured density (root mean square) in 45 oxide glasses and dense films.", "g_per_cm3": 2.25}, "thermal_conductivity": {"method": "Calculated by the harmonic theory of Allen and Feldman, in r²SCAN+rVV10 without spin, by our plane-wave PAW DFT code. That relaxed the cell's atoms again at its volume, to 0.003 eV/Å, and found its force constants by perturbation theory, at 500 eV and Γ. They were interpolated to 4×4×4 wavevectors, with the long-ranged forces of the Born charges. A mode's diffusivity sums its couplings to the others by the heat flux, and we gave that sum's delta function a Gaussian's standard deviation of 1.3 meV, which is four spacings of the lower half of the modes. The modes have Bose–Einstein statistics, and the structure is frozen at every temperature. Anharmonicity, the long free paths of sound waves, any electrons' heat and a film's interfaces are left out.", "known_error": "It usually reads low, and it failed its check on films. For about 55 bulk oxide glasses at room temperature, it gave a median 0.8 of the measured value, and 0.65 to 1.1 for eight in ten. About a quarter of those were measured as diffusivities, which we multiplied by our own heat capacities. For 19 oxide and nitride films the median was 0.8 too, but that range was 0.5 to 1.6, and it predicted the changes between one laboratory's films no better than assuming none. In–Zn and In–Ga–Zn oxides read 0.45 to 0.75, and no oxide of Hf or Zr could be checked. Other temperatures are nearly unchecked, and the cold values can be much lower still, as Si₃N₄'s was at 100 K.", "at_300_k_w_per_m_k": 0.54, "along_x_y_and_z_at_300_k_w_per_m_k": [0.55, 0.525, 0.544], "by_temperature_w_per_m_k": {"100 K": 0.319, "150 K": 0.405, "200 K": 0.464, "250 K": 0.507, "300 K": 0.54, "400 K": 0.587, "500 K": 0.617, "600 K": 0.638}}, "dielectric_response": {"method": "Perturbation theory in r²SCAN+rVV10 by our DFT code, on a shifted 2×2×2 mesh, with the ions' part from the harmonic modes at Γ. One soft mode can dominate that part in a cell.", "known_error": "These weren't themselves checked against measurements. In 356 oxide cells both constants were a median 2% above those of a method in VASP, whose static constant erred by about 25% against measured oxides. That one was 1.6 to 1.8 times too high for five of nine films with much La or Zr, and only 0.4 to 0.6 of the four highest measured constants, those of Nb₂O₅, SrTa₂O₆, LaLuO₃ and a bismuth borate.", "electronic_dielectric_constant": 2.14, "static_dielectric_constant": 5.67, "mean_born_charges_e": {"K": 1.18, "O": -1.54, "P": 3.21, "Si": 3.1}}, "run_times": ["r²SCAN+rVV10 relaxation, perturbation theory with a field and Allen–Feldman sums in our DFT code (101 atoms): 451 s on 16 vCPUs (AMD EPYC)."]}